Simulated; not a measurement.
{"subject": "Diffusion of one Co adatom on two layers of pseudomorphic Au on Ru(0001)", "series": ["Adatoms on two layers of pseudomorphic Au on Ru(0001), in which the adatom changes", "Co adatoms on Ru(0001), with a pseudomorphic cap beneath them, in which the cap changes"], "substrate": "The cell has Au₃₂Ru₄₈ and one adatom, in 10.79 × 10.79 Å at 60°, and is 24.0 Å high. It was cut from the hcp crystal (a = 2.697 Å in r²SCAN+rVV10, and r²SCAN+rVV10's c/a of 1.577), with close-packed rows along x, and its lowest 32 atoms are held. The added element's arrangement is a chosen model, begun on the sites that continue the metal's own stacking, and wasn't compared with others, such as mixed, clustered or misfitted ones. The clean slab was relaxed in each semilocal method, also from one random shake, which found nothing lower by over 0.02 eV. The lowest site's slab was also relaxed without its adatom. That found nothing lower in r²SCAN+rVV10 and PBEsol. It ended under that clean slab, by 0.10 eV in RPBE (with atoms moved by up to 1.4 Å). So there adsorption energies count from that reconstructed layer, which this cell's size may select, and whose arrangement the site may or may not share. The clean surface's other values, the changes from it and the names of places are of the first structure. No other reconstruction was tried, whatever the real face does.", "method": {"r²SCAN+rVV10": "Plane-wave PAW in the DFT code, with a cutoff of 510 eV (the middle of a smooth one), 3 × 3 k-points centred on Γ, Gaussian smearing of 0.15 eV extrapolated to zero, and a dipole correction. Spin is collinear, with a free moment. Each site and saddle is converged to 0.03 eV/Å on DFT's own forces, and each saddle's DFT curvature along its path is negative or nearly zero, unless a doubt says otherwise. Forces had an SCF tolerance of 1e-6 eV an atom, which is looser than the default. Each energy had the default, and the program's search for lower electronic states.", "PBEsol": "Converged in the same way at its own lattice constant (-0.2%), with a cutoff of 420 eV. Its points began at r²SCAN+rVV10's, and it had no search of its own for other sites or paths.", "RPBE": "Converged in the same way at its own lattice constant (+1.4%), with a cutoff of 420 eV. r²SCAN+rVV10's points didn't give its barriers, so it had a search of its own, from those paths.", "search": "The learned potential PET-OMat-S v1.0.0, corrected to this case's 138 r²SCAN+rVV10 points, proposed the structures. From 6 unlike places it found 9 sites and traced 12 paths between sites, and 6 exchanges with one surface atom, of which DFT followed the lowest if it came within about 0.6 eV of the hops. Every energy here is DFT's, but which sites a saddle joins, and the stability of each point in other directions, rest on that corrected potential.", "left_out": "The energies have no zero-point or thermal part, and no spin–orbit coupling. The cell is neutral, and the surface has no defects but those named."}, "known_errors": ["No measurement on a strained, capped, alloyed or partly covered metal was compared. Against 87 measured barriers on flat faces, mostly of metals, r²SCAN+rVV10's median error is 26% (0.08 eV), more often too high than too low, which misses our mark of 20%. Between cases that share an adatom or a substrate and differ by over 0.1 eV, it has the right order in 169 of 186 pairs, with a mean error of 47% of the mean difference. The measurements have errors too, and those of different laboratories sometimes differ severalfold. On the 67 that all three have, the median errors are 25% in r²SCAN+rVV10, 26% in PBEsol and 19% in RPBE.", "Against 26 measured adsorption energies of metal atoms, nearly all on metals, r²SCAN+rVV10's median error is 26% (0.53 eV; always guessing the measured median gives 15%), and it binds too strongly in 21. That misses our mark of 10%.", "A harder search from other starts, begun on another potential, was made for 24 random cases of this sort. It changed none of 31 barriers by over 0.03 eV, and 2 more had a value in only one of the searches. Rearranged structures are only met by chance, and it met one over 0.1 eV below the usual search's lowest in 1 of those cases. In one its lowest site was 1.6 eV (20%) higher.", "In 15 random cases on flat metals, two more layers with a finer k-mesh and more vacuum changed barriers by a mean of 0.01 eV (2% of their mean size) and at most 0.03 eV, and adsorption energies by a mean of 0.04 eV (1% or less of their mean size) and at most 0.14 eV. In 1 case the larger cell gave no barrier. In one more the two cells' lowest sites were unlike structures, 2.8 eV apart.", "In 11 random cases on flat metals, a wider cell changed barriers by a mean of 0.01 eV (3% of their mean size) and at most 0.07 eV, and adsorption energies by a mean of 0.04 eV (1% of their mean size) and at most 0.11 eV. In one more the two cells' lowest sites were unlike structures, 1.1 eV apart."], "meanings": "An adsorption energy is from the clean slab and the free atom, and is negative where the atom binds. A barrier for hopping is the highest saddle on the lowest route that was found from the adatom's lowest site to a copy of it, less that site's energy. A structure counts as rearranged, and not as a site, if an atom of the slab has left its place, or if the adatom lies over 2 Å below where it would touch the slab from above (by covalent radii). In an exchange the adatom takes a surface atom's place, and that atom becomes the adatom. Its barrier also counts from the lowest site.", "doubts": ["Some of these results are doubtful; see the notes after them."], "energies_eV": {"barrier for hopping, in the easiest direction": {"r²SCAN+rVV10": 0.051, "PBEsol": 0.141, "RPBE": 0.343}, "barrier for exchange with a surface atom": {"r²SCAN+rVV10": 0.628, "PBEsol": 0.735, "RPBE": 0.302}, "adsorption energy": {"r²SCAN+rVV10": -2.902, "PBEsol": -3.03, "RPBE": -2.76}, "adsorption energy in the rearranged structure": {"r²SCAN+rVV10": -3.39}}, "agreement_between_methods": ["The barrier for hopping spans 0.292 eV among these 3 methods, or 164% of their mean size.", "The adsorption energy spans 0.270 eV among these 3 methods, or 9% of their mean size.", "Of the easiest hop and exchange, the easiest hop is lower in r²SCAN+rVV10 and PBEsol, while exchange is lower in RPBE.", "They agree on the sign of each energy that more than one of them gives."], "rates_per_second": {"about": "At 25, 100, 250 and 400 °C, for crossing one copy of that saddle from the site that its barrier counts from, by transition-state theory with no tunnelling or recrossing. The prefactors haven't been checked against measurements, and an error of 0.1 eV in a barrier changes a rate 49-fold at 25 °C and 5.6-fold at 400 °C.", "hopping, in the easiest direction": {"prefactor": "6.2e12, 7.8e12, 1.1e13, 1.4e13 (assumed to be kT/h, so these rates may be tenfold off or more)", "note": "The barrier is under 3 kT from 25 °C in r²SCAN+rVV10, and from 400 °C in PBEsol. The motion is then no longer by separate hops, and the rate is only a scale.", "r²SCAN+rVV10": "8.5e11, 1.6e12, 3.5e12, 5.8e12", "PBEsol": "2.6e10, 9.7e10, 4.8e11, 1.2e12", "RPBE": "9.9e6, 1.8e8, 5.4e9, 3.8e10", "fastest_over_slowest": "8.6e4, 8.8e3, 6.5e2, 1.5e2"}, "exchange with a surface atom": {"prefactor": "6.2e12, 7.8e12, 1.1e13, 1.4e13 (assumed to be kT/h, so these rates may be tenfold off or more)", "r²SCAN+rVV10": "1.5e2, 2.6e4, 9.7e6, 2.8e8", "PBEsol": "2.3e0, 9.2e2, 9.1e5, 4.4e7", "RPBE": "4.9e7, 6.5e8, 1.3e10, 7.7e10", "fastest_over_slowest": "2.1e7, 7.0e5, 1.5e4, 1.7e3"}}, "routes_in_r²SCAN+rVV10": {"barrier for hopping, in the easiest direction": "Routes of this height span the whole plane. On the corrected potential one of them has 8 moves, of 0.4, 0.5, 0.1, 0.3, 0.6, 0.1, 0.5 and 0.4 Å, and advances by (-2.7, 0.0) Å. A move of under 0.3 Å is the surface's own rearrangement, such as a dimer's flip. At its highest saddle it is mostly the surface's atoms that move.", "barrier for exchange with a surface atom": "On the corrected potential the Au atom that is pushed out ends 0.2 Å from where the adatom was."}, "sites_and_saddles_in_r²SCAN+rVV10": {"lowest site": {"place": "a bridge", "nearest_neighbours_A": "1 Au at 2.53, 1 Au at 2.54, 1 Au at 2.66, 1 Au at 2.67", "height_over_the_clean_slab's_outermost_atom_A": 1.86, "most_displaced_atom_of_the_slab": "Au, by 0.52 Å", "adatom's_Bader_charge_e": 0.54, "adatom's_Hirshfeld_moment_muB": 2.15, "cell's_moment_muB": 2.11, "change_in_the_work_function_eV": -0.61, "atoms_around_the_adatom_A": "Co 0.00 0.00 0.00; Au 0.67 -1.18 -2.14; Au -0.70 1.20 -2.12; Au 1.98 1.16 -1.35; Au -2.01 -1.14 -1.35; Au 3.36 -1.15 -1.83; Au 0.67 3.51 -1.84; Au -0.70 -3.50 -1.86; Au -3.39 1.17 -1.87"}, "saddle of the hop": {"energy_over_the_lowest_site_eV": 0.051, "place": "0.5 Å from the site atop an atom", "nearest_neighbours_A": "1 Au at 2.41, 2 Au at 2.74", "height_over_the_clean_slab's_outermost_atom_A": 1.79, "most_displaced_atom_of_the_slab": "Au, by 0.66 Å", "adatom's_Bader_charge_e": 0.58, "adatom's_Hirshfeld_moment_muB": 2.13, "cell's_moment_muB": 2.22, "change_in_the_work_function_eV": -0.39, "adatom's_rough_share_of_the_motion_along_the_path": 0.0, "atoms_around_the_adatom_A": "Co 0.00 0.00 0.00; Au 0.00 0.32 -2.39; Au -1.33 -2.09 -1.16; Au 1.34 -2.09 -1.17; Au -2.65 0.23 -1.17; Au 2.65 0.23 -1.18; Au -1.33 2.55 -1.22; Au 1.34 2.55 -1.22"}, "saddle of the exchange": {"energy_over_the_lowest_site_eV": 0.628, "nearest_neighbours_A": "1 Au at 2.43, 1 Au at 2.51, 1 Au at 2.55, 1 Au at 2.60", "height_over_the_clean_slab's_outermost_atom_A": 1.76, "most_displaced_atom_of_the_slab": "Au, by 2.13 Å, with its neighbours 1 Co at 2.43, 1 Au at 2.69, 1 Au at 2.76, 1 Au at 2.81 Å", "adatom's_Bader_charge_e": 0.6, "adatom's_Hirshfeld_moment_muB": 2.22, "cell's_moment_muB": 2.26, "change_in_the_work_function_eV": -0.32, "adatom's_rough_share_of_the_motion_along_the_path": 0.41, "atoms_around_the_adatom_A": "Co 0.00 0.00 0.00; Au -2.41 -0.34 0.04; Au 1.33 0.00 -2.13; Au 0.09 2.29 -1.12; Au 0.02 -2.26 -1.29; Au -2.64 2.24 -1.03; Au -2.60 -2.29 -1.89; Au -1.33 1.44 -3.46; Au 2.71 -2.36 -1.78; Au 2.74 2.32 -1.80"}, "end of the exchange": {"place": "in the place of the atom that it pushed out", "nearest_neighbours_A": "1 Au at 2.41, 2 Au at 2.57, 1 Au at 2.70, 2 Au at 2.71, 2 Au at 2.80", "most_displaced_atom_of_the_slab": "Au, by 1.66 Å, with its neighbours 1 Co at 2.41, 4 Au at 2.94 Å", "adatom's_Bader_charge_e": 0.64, "adatom's_Hirshfeld_moment_muB": 1.99, "cell's_moment_muB": 2.16, "change_in_the_work_function_eV": -0.2, "atoms_around_the_adatom_A": "Co 0.00 0.00 0.00; Au 0.43 -0.24 2.36; Au -1.11 -0.91 -2.13; Au 0.23 1.42 -2.12; Au 1.61 -0.93 -1.96; Au -1.06 -2.40 0.67; Au 1.55 2.12 0.67; Au -2.37 -0.19 1.47; Au -1.02 2.15 1.47; Au -2.36 1.36 -1.04; Au 1.59 -2.44 0.79; Au 2.91 -0.15 0.80; Au 0.28 -3.28 -1.96; Au 2.98 1.40 -1.96"}, "rearranged structure": {"energy_over_the_lowest_site_eV": -0.487, "nearest_neighbours_A": "2 Au at 2.66, 2 Au at 2.71, 2 Au at 2.72, 2 Au at 2.81", "height_over_the_clean_slab's_outermost_atom_A": 0.82, "most_displaced_atom_of_the_slab": "Au, by 2.12 Å, with its neighbours 1 Au at 2.66, 1 Co at 2.66, 1 Au at 2.68, 1 Au at 2.81, 1 Au at 2.82, 1 Au at 2.84, 1 Au at 2.94, 1 Au at 2.96, 1 Au at 2.97, 1 Au at 3.03 Å", "adatom's_Bader_charge_e": 0.63, "adatom's_Hirshfeld_moment_muB": 2.1, "cell's_moment_muB": 2.12, "change_in_the_work_function_eV": -0.22, "atoms_around_the_adatom_A": "Co 0.00 0.00 0.00; Au 0.33 1.74 -1.99; Au -1.34 -1.15 -1.99; Au 1.20 -2.25 -0.92; Au 2.55 0.09 -0.91; Au -1.33 2.37 0.23; Au -2.71 -0.03 0.23; Au -1.34 -2.44 0.37; Au 1.44 2.39 0.37; Au 1.11 -0.64 -3.53; Au -3.06 1.76 -1.98; Au -1.37 0.79 -3.81"}}, "in_the_other_searches": {"RPBE": {"lowest site": {"nearest_neighbours_A": "1 Au at 2.48, 2 Au at 2.74, 1 Au at 2.75, 1 Au at 2.85", "size_of_the_adatom's_moment_muB": 2.11}, "saddle of the easiest hop": {"nearest_neighbours_A": "1 Au at 2.56, 1 Au at 2.63, 1 Au at 2.64, 1 Au at 2.65", "size_of_the_adatom's_moment_muB": 2.15}}}, "clean_surface": {"work_function_eV": {"r²SCAN+rVV10": 5.34, "PBEsol": 5.36, "RPBE": 5.12}, "top_layer's_d_band_centre_from_the_Fermi_level_eV": {"r²SCAN+rVV10": {"Au": -3.93}}}, "free_atom": {"moment_muB": {"r²SCAN+rVV10": 3.0, "PBEsol": 3.0, "RPBE": 3.0}}, "notes_on_the_results": {"doubts": ["The search in r²SCAN+rVV10 and RPBE ended with a site or path that DFT hadn't converged and that might change a barrier.", "The search in RPBE stopped at its limit of paths or time, with rival routes untraced, so a barrier may be too high, and the direction that is called the easiest is only the easiest that was found.", "In r²SCAN+rVV10 and RPBE the routes are those of an earlier round of the search. The last round's corrected potential lost one of them, or put its site or top at a point that DFT hadn't converged, within 0.1 eV.", "r²SCAN+rVV10 converged on a lower minimum than the one given, which the search's last paths don't include, so it may have missed a lower site.", "RPBE converged on a lower saddle than the one given, which the search's last paths don't include, so it may have missed a lower route.", "RPBE converged on a lower minimum than the one given, which the search's last paths don't include, so it may have missed a lower site.", "The search met a structure in which the atom has gone beneath the surface, or displaced or reacted with its atoms, and which is 0.49 eV lower in r²SCAN+rVV10 and 0.36 eV lower in RPBE. So any barriers are those of a metastable adatom, and the barrier to that structure, which wasn't calculated, may be lower.", "The separate search in RPBE gave a lower barrier for exchange with a surface atom. Its saddle isn't quite r²SCAN+rVV10's, so the difference may be a missed path's, and not the functional's."]}, "run_times": ["r²SCAN+rVV10 relaxation of a bulk metal in the DFT code (2 atoms): 12 s on 8 vCPUs (AMD EPYC).", "r²SCAN+rVV10 relaxation of a clean slab (80 atoms): 500 s on 16 vCPUs (AMD EPYC).", "search for sites and paths on the learned potential PET-OMat-S v1.0.0 (81 atoms): 4,060 s on 8 vCPUs (AMD EPYC).", "r²SCAN+rVV10 single points that steer the search in the DFT code, 33 runs (81 atoms): 771 to 3,921 s each on 16 vCPUs (AMD EPYC, AMD EPYC 9755, Intel Xeon).", "search for sites and paths on the learned potential PET-OMat-S v1.0.0, corrected to the DFT points so far, 15 runs (81 atoms): 389 to 8,696 s each on 16 vCPUs (AMD EPYC, Intel Xeon).", "r²SCAN+rVV10 points that settle a minimum, and its search for lower states, in the DFT code, 6 runs (81 atoms): 599 to 5,409 s each on 16 vCPUs (AMD EPYC, Intel Xeon).", "r²SCAN+rVV10 points that settle a saddle, and its search for lower states, in the DFT code, 8 runs (81 atoms): 2,510 to 5,524 s each on 16 vCPUs (AMD EPYC, Intel Xeon).", "search for sites and paths on the learned potential PET-OMat-S v1.0.0, corrected to the DFT points so far, 10 runs (81 atoms): 524 to 3,911 s each on 8 vCPUs (AMD EPYC, Intel Xeon).", "r²SCAN+rVV10 single points that steer the search in the DFT code, 2 runs (81 atoms): 19 to 26 s each on one H100.", "r²SCAN+rVV10 points that settle a saddle, and its search for lower states, in the DFT code, 4 runs (81 atoms): 88 to 124 s each on one H100.", "r²SCAN+rVV10 points that settle a minimum, and its search for lower states, in the DFT code, 5 runs (81 atoms): 67 to 165 s each on one H100.", "r²SCAN+rVV10 single point of a clean slab, with the search for lower states, in the DFT code (80 atoms): 1,045 s on 16 vCPUs (Intel Xeon).", "r²SCAN+rVV10 states of a free atom in the DFT code (1 atoms): 152 s on 8 vCPUs (AMD EPYC).", "PBEsol relaxation of a bulk metal in the DFT code (2 atoms): 8 s on 8 vCPUs (AMD EPYC).", "PBEsol relaxation of a clean slab, 2 runs (80 atoms): 33 to 263 s each on 16 vCPUs (AMD EPYC).", "PBEsol single point of a clean slab, with the search for lower states, in the DFT code (80 atoms): 450 s on 16 vCPUs (AMD EPYC).", "PBEsol states of a free atom in the DFT code (1 atoms): 26 s on 8 vCPUs (AMD EPYC).", "PBEsol points that settle a minimum, and its search for lower states, in the DFT code, 2 runs (81 atoms): 55 to 84 s each on one H100.", "PBEsol points that settle a saddle, and its search for lower states, in the DFT code, 3 runs (81 atoms): 74 to 79 s each on one H100.", "RPBE relaxation of a bulk metal in the DFT code (2 atoms): 8 s on 8 vCPUs (AMD EPYC).", "RPBE relaxation of a clean slab, 2 runs (80 atoms): 37 to 310 s each on 16 vCPUs (AMD EPYC).", "RPBE single point of a clean slab, with the search for lower states, in the DFT code (80 atoms): 459 s on 16 vCPUs (AMD EPYC).", "RPBE states of a free atom in the DFT code (1 atoms): 30 s on 8 vCPUs (AMD EPYC).", "RPBE points that settle a minimum, and its search for lower states, in the DFT code, 10 runs (81 atoms): 50 to 107 s each on one H100.", "RPBE points that settle a saddle, and its search for lower states, in the DFT code, 26 runs (81 atoms): 44 to 104 s each on one H100.", "RPBE single points that steer the search in the DFT code, 95 runs (81 atoms): 14 to 46 s each on one H100.", "r²SCAN+rVV10 relaxation of a clean slab (80 atoms): 12 s on one H100.", "r²SCAN+rVV10 single point of a clean slab, with the search for lower states, in the DFT code (80 atoms): 42 s on one H100.", "PBEsol relaxation of a clean slab (80 atoms): 16 s on one H100.", "PBEsol single point of a clean slab, with the search for lower states, in the DFT code (80 atoms): 21 s on one H100.", "RPBE relaxation of a clean slab (80 atoms): 14 s on one H100.", "RPBE single point of a clean slab, with the search for lower states, in the DFT code (80 atoms): 27 s on one H100."]}